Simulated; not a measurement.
{"material": "amorphous SiO₂/largely crystalline HfO₂ with an oxide layer of 50% Al and 50% Ra", "family": "dipole layers between amorphous silica and largely crystalline hafnia", "design": {"dopant": "Ra", "codopant": "Al", "share": 50}, "added_cations_1e14_per_cm2": {"Al": 3.63, "Ra": 3.63}, "method": "Learned potentials made this structure. NEP89 quenched the two films, and PET-MAD relaxed them, and then, with every mass set to 25 u, melted the middle of the stack at 5000 K, held it at 3200 K for 4.5 ps, cooled it to 1400 K in 9 ps and then to 100 K, and relaxed it. r²SCAN at 500 eV (PAW, Γ point, dipole correction) then relaxed it for up to 12 steps, towards 0.12 eV/Å. Atoms tagged 0 stayed where the potentials put them, and those tagged 2 moved as one body. The undoped stacks' and crystalline oxides' values were calculated beforehand in the DFT code, with the same PAW files. A threshold shift is the vacuum step of a blank, which is the same stack with a layer of HfO₂, less this stack's.", "check_against_measurements": "This method missed its check: for six elements, differences between mean shifts were 0.32 V off, where 0.25 was allowed and predicting no change gives 0.44. That supports a large change's direction, and not its size. The other quantities are unchecked. Measured with Al alone, in other stacks: +40 mV for each 10¹⁴/cm² (Suarez-Segovia et al., IEEE Electron Device Letters), and +0.12 V for 0.56 nm of its oxide (Zheng et al., IEEE Transactions on Electron Devices, 2022). No measured shift was compared for Ra.", "limits": "There is no silicon channel, gate metal or fixed charge, and the layer was put at the interface by hand. The potentials have no explicit long-range electrostatics. PET-MAD's energies favour large dipoles more than r²SCAN's do, so it probably exaggerates differences between layers. The slab's free faces can set its gap. The melt's height is fixed by an assumed volume for each oxide, which the added thickness mostly repeats.", "note": "This is one small glass. Its step scatters from glass to glass by 0.6 to 1.2 V, depending on the layer, so only the mean of many is a prediction. A state's shares are as the DFT code divides it among the atoms, and another division would give other shares.", "zero_of_the_shifts": "The blank only adds HfO₂ to HfO₂, which should shift nothing, yet its vacuum step lies 0.26 ± 0.05 V from that of the stack with no layer, for an unknown cause. So the zero of these shifts is unsure by about that much, and those from the blank were mostly more negative than the measured ones.", "threshold_shift_of_all_cells_V": {"mean": -0.494, "standard_error": 0.077, "cells": 127, "mean_from_the_stack_with_no_layer": -0.227}, "r2SCAN": {"vacuum_step_hafnia_less_silica_eV": -0.002, "slab_gap_eV": 3.427, "highest_filled_state_shares": {"O": 0.88, "Si": 0.01, "Hf": 0.0, "Al": 0.04, "Ra": 0.07}, "lowest_empty_state_shares": {"O": 0.65, "Si": 0.07, "Hf": 0.15, "Al": 0.02, "Ra": 0.11}, "threshold_shift_V": -1.288, "largest_force_left_eV_per_angstrom": 0.361, "dopants": {"Al": {"effective_coordination_number": 4.1, "oxygen_bond_angstrom": 1.796, "share_of_its_oxygens_on_Si": 0.27, "share_of_its_oxygens_on_Hf": 0.73}, "Ra": {"effective_coordination_number": 6.22, "oxygen_bond_angstrom": 2.813, "share_of_its_oxygens_on_Si": 0.21, "share_of_its_oxygens_on_Hf": 0.79}}, "Si_O_Si_bridges": 44, "oxygens_on_one_Si": 8, "O_O_bonds": 0}, "structure_from_the_learned_potentials": {"cell_angstrom": [10.5, 10.5, 29.0], "elements": "O O O Si O Si Si Si Si O O O Si O O Si O O Si O Si O O Si O Si O Si O Si O O O O O Si O O Si O Si O O O O O O Si O O O O O O O Si O Si Si Si Si O Si O O O O O Si O O O O Hf O Hf Hf O O O O O O O O O Hf Hf O O O Hf O Hf O O O O Hf O Hf O O O Hf O Hf Hf O O O O Hf Hf Hf O Hf Hf O Hf O O O Hf Hf Hf O O O Hf O Hf O O O O O O O O Hf O O O O O O O O Al Ra Ra Ra Al O Al O O O Al Ra O", "tags": "101001111001011111000011000010001111110101010010000100011110101101010100221221221222211121211122222122112111212212211112111122121221112121111222111111111111111111", "positions_angstrom": [[2.374, 5.083, 10.348], [8.64, 5.703, 7.371], [2.3, 9.842, 8.995], [5.654, 4.928, 6.562], [6.681, 10.021, 8.671], [6.077, 0.998, 8.944], [9.62, 4.798, 13.211], [2.617, 6.381, 11.287], [1.458, 4.725, 9.043], [6.353, 4.644, 8.008], [8.553, 8.902, 7.253], [1.993, 6.373, 12.774], [1.719, 0.686, 8.352], [9.416, 0.034, 13.932], [7.095, 6.354, 11.618], [0.971, 7.14, 13.833], [4.837, 1.298, 10.076], [10.453, 10.408, 11.567], [2.967, 1.622, 5.783], [2.766, 3.223, 5.472], [8.082, 9.222, 8.751], [2.188, 3.916, 7.841], [8.047, 7.952, 9.728], [9.828, 9.507, 12.79], [8.873, 7.211, 5.224], [7.969, 4.474, 8.218], [9.904, 9.843, 5.212], [2.728, 4.519, 6.426], [9.863, 4.891, 11.619], [0.227, 0.651, 5.753], [0.451, 7.987, 6.594], [4.494, 1.259, 5.29], [5.861, 3.814, 11.396], [9.105, 10.388, 9.384], [8.261, 4.393, 9.766], [2.887, 8.372, 9.16], [0.982, 1.296, 9.674], [6.238, 8.746, 11.481], [8.563, 2.838, 5.83], [3.772, 8.942, 12.38], [8.208, 5.837, 5.801], [7.066, 1.91, 9.88], [2.876, 1.287, 7.377], [6.058, 1.624, 12.519], [8.455, 3.114, 7.444], [5.592, 3.574, 5.696], [0.588, 8.568, 13.193], [9.53, 8.482, 6.04], [0.432, 0.506, 7.369], [6.58, 5.996, 5.753], [1.726, 0.815, 5.091], [2.099, 7.636, 10.393], [4.114, 5.325, 6.687], [0.811, 6.047, 8.38], [7.326, 1.817, 5.415], [7.567, 7.833, 11.294], [8.688, 8.494, 12.249], [5.914, 2.225, 11.027], [4.701, 8.338, 11.299], [1.43, 6.865, 7.128], [10.018, 0.837, 10.313], [1.761, 5.754, 5.977], [9.559, 3.785, 10.495], [0.262, 3.773, 9.454], [8.563, 4.352, 5.145], [4.317, 6.578, 11.392], [5.712, 1.647, 7.529], [4.403, 8.526, 9.691], [5.797, 2.002, 5.958], [4.48, 5.955, 16.382], [2.737, 7.598, 7.758], [9.898, 2.016, 5.449], [8.27, 2.942, 22.095], [9.744, 9.941, 23.48], [1.452, 8.005, 19.586], [9.746, 2.941, 23.48], [1.907, 8.191, 22.377], [0.978, 6.086, 17.724], [0.54, 4.689, 23.848], [3.02, 6.441, 22.092], [9.263, 0.975, 16.597], [5.741, 6.443, 21.898], [8.599, 1.192, 23.909], [3.348, 4.691, 23.906], [8.268, 6.444, 22.096], [7.87, 2.302, 14.708], [0.464, 6.238, 19.784], [9.89, 1.787, 14.887], [0.539, 8.192, 23.851], [4.5, 0.597, 18.812], [5.74, 9.941, 21.899], [2.857, 9.946, 19.219], [9.183, 6.84, 19.402], [1.222, 8.089, 17.221], [0.493, 2.94, 21.892], [5.788, 1.191, 23.855], [3.022, 2.941, 22.092], [8.599, 8.193, 23.909], [4.494, 2.94, 23.482], [5.37, 3.286, 15.36], [7.157, 1.192, 22.384], [3.346, 1.192, 23.905], [1.37, 1.652, 14.59], [6.07, 8.909, 17.747], [7.158, 4.692, 22.382], [3.043, 3.049, 12.666], [5.969, 9.965, 19.719], [8.004, 8.022, 18.418], [0.491, 9.94, 21.893], [6.725, 6.478, 18.16], [0.491, 6.442, 21.893], [8.6, 4.694, 23.908], [1.349, 4.37, 16.739], [7.155, 8.193, 22.385], [1.909, 4.69, 22.377], [1.774, 4.657, 20.292], [4.713, 7.314, 17.838], [8.091, 2.973, 19.682], [7.016, 4.702, 20.277], [4.491, 9.941, 23.483], [1.233, 10.122, 17.896], [8.017, 9.99, 18.895], [4.562, 6.055, 19.359], [9.808, 0.093, 18.176], [1.908, 1.192, 22.376], [9.744, 6.442, 23.48], [2.581, 4.322, 15.132], [5.788, 4.69, 23.853], [8.07, 4.588, 13.58], [4.491, 6.44, 23.483], [5.743, 2.94, 21.898], [6.482, 3.254, 13.673], [10.217, 3.57, 16.194], [0.071, 3.534, 13.616], [3.346, 8.191, 23.904], [9.672, 8.576, 17.308], [0.539, 1.192, 23.848], [6.922, 1.331, 20.291], [3.156, 8.589, 17.443], [9.723, 1.647, 19.462], [0.85, 2.871, 19.763], [3.019, 9.942, 22.093], [8.268, 9.942, 22.096], [5.787, 8.191, 23.858], [9.422, 2.224, 10.945], [10.171, 6.143, 13.952], [2.008, 1.166, 20.204], [5.319, 5.123, 13.637], [1.954, 3.114, 18.072], [1.881, 3.193, 13.868], [4.472, 3.373, 19.377], [2.686, 0.67, 12.097], [7.93, 4.852, 16.514], [5.654, 5.474, 11.953], [4.312, 8.745, 19.803], [4.355, 4.768, 15.106], [1.464, 7.41, 15.337], [7.146, 2.927, 18.003], [6.883, 8.028, 20.252], [6.169, 6.305, 20.055], [6.408, 0.85, 16.379], [9.807, 4.2, 19.409]]}, "structure_after_r2SCAN": {"cell_angstrom": [10.5, 10.5, 29.0], "elements": "O O O Si O Si Si Si Si O O O Si O O Si O O Si O Si O O Si O Si O Si O Si O O O O O Si O O Si O Si O O O O O O Si O O O O O O O Si O Si Si Si Si O Si O O O O O Si O O O O Hf O Hf Hf O O O O O O O O O Hf Hf O O O Hf O Hf O O O O Hf O Hf O O O Hf O Hf Hf O O O O Hf Hf Hf O Hf Hf O Hf O O O Hf Hf Hf O O O Hf O Hf O O O O O O O O Hf O O O O O O O O Al Ra Ra Ra Al O Al O O O Al Ra O", "tags": "101001111001011111000011000010001111110101010010000100011110101101010100221221221222211121211122222122112111212212211112111122121221112121111222111111111111111111", "positions_angstrom": [[2.422, 5.041, 10.307], [8.64, 5.703, 7.371], [2.329, 9.827, 8.976], [5.654, 4.928, 6.562], [6.681, 10.021, 8.671], [6.087, 0.995, 8.938], [9.748, 4.622, 13.326], [2.688, 6.304, 11.282], [1.457, 4.716, 9.045], [6.353, 4.644, 8.008], [8.553, 8.902, 7.253], [2.049, 6.232, 12.748], [1.719, 0.686, 8.352], [9.48, -0.174, 13.925], [7.123, 6.252, 11.667], [1.073, 6.986, 13.835], [4.875, 1.264, 10.076], [10.513, 10.291, 11.558], [2.967, 1.622, 5.783], [2.766, 3.223, 5.472], [8.082, 9.222, 8.751], [2.188, 3.916, 7.841], [8.022, 7.919, 9.698], [9.919, 9.341, 12.77], [8.873, 7.211, 5.224], [7.969, 4.474, 8.218], [9.904, 9.843, 5.212], [2.728, 4.519, 6.426], [9.939, 4.694, 11.72], [0.227, 0.651, 5.753], [0.451, 7.987, 6.594], [4.494, 1.259, 5.29], [5.809, 3.787, 11.244], [9.126, 10.34, 9.392], [8.321, 4.387, 9.762], [2.913, 8.349, 9.183], [0.99, 1.262, 9.683], [6.288, 8.638, 11.512], [8.563, 2.838, 5.83], [3.834, 8.842, 12.436], [8.208, 5.837, 5.801], [7.1, 1.923, 9.817], [2.876, 1.287, 7.377], [6.226, 1.564, 12.434], [8.455, 3.114, 7.444], [5.592, 3.574, 5.696], [0.679, 8.425, 13.225], [9.53, 8.482, 6.04], [0.432, 0.506, 7.369], [6.58, 5.996, 5.753], [1.726, 0.815, 5.091], [2.149, 7.579, 10.409], [4.114, 5.325, 6.687], [0.811, 6.047, 8.38], [7.326, 1.817, 5.415], [7.605, 7.719, 11.285], [8.786, 8.34, 12.19], [5.958, 2.221, 10.985], [4.745, 8.239, 11.344], [1.43, 6.865, 7.128], [10.051, 0.756, 10.343], [1.761, 5.754, 5.977], [9.584, 3.71, 10.511], [0.278, 3.745, 9.455], [8.563, 4.352, 5.145], [4.38, 6.483, 11.442], [5.712, 1.647, 7.529], [4.426, 8.468, 9.733], [5.797, 2.002, 5.958], [4.956, 5.493, 16.551], [2.737, 7.598, 7.758], [9.898, 2.016, 5.449], [8.82, 2.126, 22.393], [10.294, 9.125, 23.778], [2.192, 7.289, 20.332], [10.296, 2.125, 23.778], [2.457, 7.375, 22.675], [1.555, 5.512, 17.962], [1.09, 3.873, 24.146], [3.57, 5.625, 22.39], [9.657, 0.293, 16.646], [6.291, 5.627, 22.196], [9.149, 0.376, 24.206], [3.898, 3.875, 24.204], [8.818, 5.628, 22.394], [8.092, 2.001, 14.86], [1.147, 5.562, 20.122], [10.079, 1.425, 15.067], [1.089, 7.376, 24.148], [4.968, -0.211, 19.153], [6.29, 9.125, 22.197], [3.289, 9.057, 19.616], [9.918, 6.304, 19.761], [1.642, 7.44, 17.229], [1.043, 2.124, 22.19], [6.338, 0.374, 24.153], [3.572, 2.125, 22.39], [9.149, 7.377, 24.207], [5.044, 2.124, 23.78], [5.6, 2.909, 15.44], [7.707, 0.376, 22.682], [3.896, 0.376, 24.203], [1.512, 1.396, 14.588], [6.601, 8.185, 18.025], [7.708, 3.876, 22.68], [3.06, 3.008, 12.736], [6.485, 9.209, 19.978], [8.571, 7.274, 18.755], [1.041, 9.124, 22.191], [7.284, 5.761, 18.493], [1.041, 5.626, 22.191], [9.15, 3.878, 24.206], [1.667, 3.683, 17.083], [7.705, 7.376, 22.683], [2.459, 3.873, 22.675], [2.338, 3.862, 20.576], [5.22, 6.63, 18.186], [8.589, 2.214, 19.899], [7.543, 3.905, 20.572], [5.041, 9.124, 23.781], [1.643, 9.305, 18.24], [8.558, 9.263, 19.131], [5.116, 5.228, 19.589], [10.221, -0.598, 18.249], [2.458, 0.375, 22.674], [10.294, 5.626, 23.778], [2.807, 3.916, 15.414], [6.338, 3.874, 24.15], [8.201, 4.363, 13.676], [5.041, 5.624, 23.78], [6.293, 2.124, 22.196], [6.708, 2.958, 13.801], [10.486, 3.018, 16.49], [0.21, 3.434, 13.865], [3.896, 7.375, 24.202], [10.12, 7.855, 17.451], [1.089, 0.376, 24.146], [7.475, 0.56, 20.576], [3.532, 7.766, 17.822], [10.237, 0.915, 19.56], [1.344, 2.1, 20.046], [3.569, 9.125, 22.391], [8.818, 9.126, 22.394], [6.337, 7.375, 24.155], [9.433, 2.144, 10.945], [10.248, 6.038, 13.969], [2.525, 0.398, 20.499], [5.435, 4.8, 13.718], [2.35, 2.363, 18.29], [1.989, 3.017, 14.018], [4.932, 2.473, 19.834], [2.746, 0.606, 12.07], [8.068, 4.192, 16.655], [5.703, 5.319, 12.062], [4.88, 7.922, 20.059], [4.587, 4.386, 15.258], [1.733, 7.154, 15.296], [7.613, 2.17, 18.256], [7.438, 7.242, 20.554], [6.701, 5.498, 20.336], [6.757, 0.234, 16.611], [10.352, 3.476, 19.706]]}, "run_times": ["melt and quench of 2 cells with the learned potential PET-MAD, 64 runs (162 atoms): 1,942 to 4,843 s each on 4 vCPUs (AMD EPYC, Intel Xeon).", "r²SCAN relaxation, 128 runs (162 atoms): 213 to 3,487 s each on 16 vCPUs (AMD EPYC, Intel Xeon).", "HSE06 single point, 4 runs (162 atoms): 489 to 642 s each on 16 vCPUs (AMD EPYC)."]}